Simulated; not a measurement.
{"formula": "Na4CeIn3S8", "space_group": "R-3m", "property": "a calculation that gave no result", "of": {"calculation": "magnetocrystalline anisotropy", "settings": {"functional": "r2SCAN", "self-consistent": false}}, "method": {"name": "magnetocrystalline anisotropy, for the crystal as relaxed in r²SCAN", "program": "dft"}, "notes": ["The remaining notes are on the crystal's structure and ground state.", "r²SCAN leaves the 4f electron of trivalent Ce at the Fermi level, which can make an insulator a metal. A partly filled 4f shell has several states in r²SCAN, and a calculation can end in one that is up to 0.1 eV per atom above the lowest.", "r²SCAN can give a metal moments that are too large, or that the real one lacks, and can choose the wrong order."], "caution": "The crystal's structure or ground state is in some doubt; see the notes after the results.", "structure": {"cell": {"a": 7.793, "c": 20.055}, "sites": [["Na", "3a", 0, 0, 0], ["Na", "9e", 0.5, 0, 0], ["Ce", "3b", 0, 0, 0.5], ["In", "9d", 0.5, 0, 0.5], ["S", "6c", 0, 0, 0.2382], ["S", "18h", 0.1588, 0.8412, 0.0902]], "relaxed_in": "r²SCAN", "starting_structure": "a calculated one from the Alexandria database"}, "ground_state": {"method": "r²SCAN", "program": "dft", "energy_above_hull_meV_per_atom": 34, "magnetic_order": "ferromagnetic", "kind_of_order_is_decided_in_this_method": false}, "notes_on_the_results": {"notes": ["The anisotropy is not settled, since the spins' response to spin–orbit coupling could not be solved.", "The remaining notes are on the crystal's structure and ground state.", "The magnetic order is undecided, since the lowest states are too close to rank with confidence. The spins lie 7.8 Å or more apart and hardly couple, so they would be paramagnetic at all but the lowest temperatures.", "The ground state's Fermi level lies about 0.1 eV above a gap of about 2.0 eV, with 1 electron between them for every 16 atoms."]}, "run_times": {"this_calculation": ["r²SCAN single point with force-theorem magnetic anisotropy, stopped by an error (16 atoms, 5×5×5 k-mesh, spin-polarised): 78 s on 16 vCPUs (Intel Xeon)."]}}